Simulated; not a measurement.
{"formula": "Ti5Ge0.75Si2.25", "space_group": "P6_3/mcm", "property": "random alloy", "of": {"alloy": "Ti5(Ge1-xSix)3", "x": 0.75}, "method": {"name": "r²SCAN on a special quasirandom cell of 64 atoms, at 0 K and without the entropy of mixing", "program": "The DFT code, and icet 4.0 for the arrangement", "known_error": "We have no test on such alloys, and in our tests on eight alloys of two metals, the mixing energy missed the measured or fitted one by 17 meV per atom on average, and by 48 in Cu–Au."}, "notes": ["Neither end member was found to have moments, and the cell was calculated without spin.", "The distances are means over each shared site's 11 nearest atoms.", "The formation energy is relative to ω-Ti (lower in r²SCAN than its usual form), diamond Si and diamond Ge."], "values": {"mixing_energy_meV_per_atom": -0.2, "interaction_parameter_eV_per_shared_site": -0.002, "formation_energy_eV_per_atom": -0.789, "density_g_per_cm3": 4.78, "volume_Å3_per_atom": 15.5, "volume_above_vegards_law_percent": 0.0, "mean_nearest_neighbour_distances_Å": {"Ti–Ge": 2.67, "Ti–Si": 2.65, "Ge–Ge": 3.08, "Ge–Si": 3.05, "Si–Si": 3.03}}, "structure": {"cell": {"a": 7.47, "c": 5.133}, "sites": [["Ti", "4d", "1/3", "2/3", 0], ["Ti", "6g", 0.2508, 0, 0.25], [{"Ge": 0.25, "Si": 0.75}, "6g", 0.6089, 0, 0.25]], "relaxed_in": "r²SCAN", "starting_structure": "one between the relaxed Ti5Ge3 and Ti5Si3, both begun in the structure of Ti5Ge3, which is a measured one from the Crystallography Open Database"}, "ground_state": {"method": "r²SCAN", "program": "dft", "energy_above_hull_meV_per_atom": 0}, "notes_on_the_results": {"notes": ["The mixing energy takes the end members on the cell's own k-points, and would be −0.3 meV per atom with them on their usual meshes. In our tests on small cells of metals, the k-points left errors of up to 4 meV per atom in the mixing energy.", "The structure is the supercell's average, in Ti5Ge3's symmetry, and the atoms lie up to 0.05 Å from its sites. A learned potential took the relaxation's first steps, and DFT finished it."]}, "run_times": {"this_property": ["r²SCAN single point, 10 runs (16 atoms): from 8 s (175 k-points, light settings) to 38 s (175 k-points, spin-polarised, light settings) on 4 vCPUs (AMD EPYC), summing to 3.4 min.", "r²SCAN single point, 3 runs (spin-polarised, light settings): from 9 s (16 atoms, 175 k-points) to 50 s (32 atoms, 100 k-points) on 16 vCPUs (AMD EPYC), summing to 96 s.", "r²SCAN relaxation (16 atoms, 175 k-points, 5 steps): 8 s on 16 vCPUs (AMD EPYC).", "r²SCAN single point with band energies (16 atoms, 216 k-points, bands at 104 k-points): 13 s on 16 vCPUs (AMD EPYC).", "The learned potential PET-MAD, first guess at the structure, which DFT may not use (16 atoms): 15 s on 4 vCPUs (AMD EPYC).", "r²SCAN single point, 10 runs (16 atoms): from 8 s (175 k-points, light settings) to 54 s (175 k-points, spin-polarised, light settings) on 4 vCPUs (AMD EPYC), summing to 3.3 min.", "r²SCAN single point, 6 runs: from 8 s (16 atoms, 175 k-points, spin-polarised, light settings) to 2.5 min (64 atoms, 112 k-points) on 16 vCPUs (AMD EPYC), summing to 5.8 min.", "r²SCAN relaxation, 3 runs: from 8 s (16 atoms, 200 k-points, 5 steps) to 3.2 min (64 atoms, 48 k-points, 4 steps) on 16 vCPUs (AMD EPYC), summing to 3.5 min.", "r²SCAN single point with band energies (16 atoms, 216 k-points, bands at 104 k-points): 15 s on 16 vCPUs (AMD EPYC).", "The learned potential PET-MAD, relaxations of the shaken end members, with the choice of their supercell (64 atoms): 23 s on 4 vCPUs (Intel Xeon).", "icet and the learned potential PET-MAD, search for a special quasirandom structure, and its relaxation to start DFT from (64 atoms): 27 s on 4 vCPUs (Intel Xeon).", "Together these used 3.6 vCPU-hours.", "Its runs, timed or not, include those on its pure end members."]}}